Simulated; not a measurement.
{"formula": "Rh2CuSn", "space_group": "Fm-3m", "property": "phonon spectrum", "method": {"name": "harmonic phonons by finite displacements in r²SCAN", "program": "The DFT code for the forces and phonopy 4.13 for the interpolation, with our own scripts for the force constants and sums", "known_error": "In our tests on crystals that r²SCAN makes metals without moments, the entropy at 298 K was typically 2% from the measured one and at worst 13% too low (13 crystals), the highest optical frequency at Γ, without any longitudinal shift, typically 4% and at worst 14% (14), and the zone's boundary wasn't tested."}, "notes": ["The force constants are from frozen waves at 6 distinct wavevectors, on a superlattice that is at least 12 Å across.", "The electrons are smeared by 0.15 eV, which weakens any anomaly that comes from the Fermi surface.", "The sums over the modes are given whether or not the crystal survives to each temperature, and leave out anharmonicity, thermal expansion and the electrons' part.", "The k-points can move a metal's low modes far: in our tests a denser mesh raised one by half in one metal, and made a large imaginary one real in another.", "An instability that the Fermi surface causes between the calculated wavevectors could be missed, as could a weak one to a uniform strain.", "The Debye temperature is that of a Debye spectrum with the same mean frequency, and can lie far from the usual one, which rests on the sound waves.", "The dispersion's lines are in the reciprocal axes of the conventional cell, and run from Γ up to the wave that doubles the primitive cell. A point with * is interpolated, which is least sure for the lowest branches, and can make a real mode imaginary.", "The values leave out spin–orbit coupling."], "values": {"has_imaginary_modes": false, "highest_frequency_cm-1": 238, "optical_frequencies_at_gamma_cm-1": [171, 171, 171, 181, 181, 181, 210, 210, 210], "frequencies_at_zone_boundary_cm-1": {"X": [79, 79, 137, 138, 138, 154, 161, 161, 184, 202, 238, 238], "L": [89, 89, 114, 114, 128, 150, 192, 196, 196, 200, 212, 212]}, "dispersion_cm-1": {"(ζ, 0, 0)": {"ζ = 0": [0, 0, 0, 171, 171, 171, 181, 181, 181, 210, 210, 210], "ζ = 1/4*": [42, 42, 63, 149, 149, 166, 178, 194, 194, 210, 210, 213], "ζ = 1/2": [78, 78, 118, 123, 123, 155, 170, 189, 189, 216, 223, 223], "ζ = 3/4*": [87, 87, 122, 122, 143, 158, 161, 174, 174, 212, 234, 234], "ζ = 1": [79, 79, 137, 138, 138, 154, 161, 161, 184, 202, 238, 238]}, "(ζ, ζ, 0)": {"ζ = 0": [0, 0, 0, 171, 171, 171, 181, 181, 181, 210, 210, 210], "ζ = 1/4*": [36, 57, 97, 137, 138, 165, 178, 194, 194, 212, 213, 213], "ζ = 1/2": [60, 98, 110, 116, 152, 164, 171, 179, 181, 218, 218, 221], "ζ = 3/4*": [74, 106, 123, 132, 141, 141, 160, 164, 203, 209, 223, 232], "ζ = 1": [79, 79, 137, 138, 138, 154, 161, 161, 184, 202, 238, 238]}, "(ζ, ζ, ζ)": {"ζ = 0": [0, 0, 0, 171, 171, 171, 181, 181, 181, 210, 210, 210], "ζ = 1/8*": [28, 28, 63, 149, 161, 161, 187, 187, 193, 210, 210, 210], "ζ = 1/4*": [54, 54, 116, 129, 145, 145, 188, 193, 193, 211, 211, 216], "ζ = 3/8*": [76, 76, 120, 126, 126, 156, 176, 195, 195, 212, 212, 213], "ζ = 1/2": [89, 89, 114, 114, 128, 150, 192, 196, 196, 200, 212, 212]}}, "density_of_states": {"bin_width_cm-1": 20, "percent_of_modes": [0, 0, 1, 5, 9, 10, 13, 12, 12, 11, 17, 9]}, "mean_frequency_cm-1": 158, "mean_frequency_by_element_cm-1": {"Rh": 151, "Cu": 167, "Sn": 161}, "debye_temperature_of_the_mean_frequency_K": 302, "widest_gap_cm-1": 0, "zero_point_energy_meV_per_atom": 29.3, "vibrational_free_energy_meV_per_atom": {"50 K": 29, "100 K": 25, "200 K": 6, "298 K": -24, "600 K": -159, "1000 K": -399}, "vibrational_entropy_J_per_K_mol_atoms": {"50 K": 2.9, "100 K": 11.0, "200 K": 24.7, "298 K": 33.9, "600 K": 50.9, "1000 K": 63.5}, "isochoric_heat_capacity_J_per_K_mol_atoms": {"50 K": 6.9, "100 K": 16.4, "200 K": 22.3, "298 K": 23.7, "600 K": 24.6, "1000 K": 24.8}, "isochoric_specific_heat_at_298_K_J_per_g_K": 0.244, "mean_on_site_force_constant_N_per_m": {"Rh": 154, "Cu": 110, "Sn": 204}, "rms_displacement_along_one_axis_at_298_K_Å": {"Rh": 0.071, "Cu": 0.076, "Sn": 0.068}, "rms_displacement_along_one_axis_at_0_K_Å": {"Rh": 0.035, "Cu": 0.042, "Sn": 0.033}}, "structure": {"cell": {"a": 6.154}, "sites": [["Rh", "8c", 0.25, 0.25, 0.25], ["Cu", "4a", 0, 0, 0], ["Sn", "4b", 0.5, 0.5, 0.5]], "relaxed_in": "r²SCAN", "starting_structure": "a measured one from the Crystallography Open Database"}, "ground_state": {"method": "r²SCAN", "program": "dft", "energy_above_hull_meV_per_atom": 0, "magnetic_order": "none"}, "notes_on_the_results": {"notes": ["The zone's boundary is listed only where a wave doubles the cell. The softest mode there has 48% of its kinetic energy on Rh, 41% on Sn and 11% on Cu, and moves the atoms mostly across the wavevector. Sn moves furthest.", "The spectrum has no gap wider than 6 cm⁻¹."]}, "run_times": {"this_property": ["r²SCAN single point (4 atoms, 3,456 k-points): 15 s on 4 vCPUs (Intel Xeon).", "r²SCAN single point, 11 runs: from 22 s (4 atoms, 3,456 k-points) to 99 s (16 atoms, 864 k-points) on 16 vCPUs, summing to 11 min.", "phonopy, phonon spectrum and thermal properties from given force constants (4 atoms): 2 s on 4 vCPUs (AMD EPYC).", "phonopy, phonon density of states from given force constants (4 atoms): 3 s on 4 vCPUs (AMD EPYC).", "phonopy, phonon dispersion from given force constants (4 atoms): 2 s on 4 vCPUs (AMD EPYC).", "Together these used 2.9 vCPU-hours."]}}